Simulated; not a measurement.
{"formula": "Ag2ZnGeSe4", "space_group": "I-4", "property": "point defect", "of": {"defect": "Ge vacancy"}, "method": {"name": "HSE06 supercell at one k-point, with the atoms held where r²SCAN left them after a search in PBEsol, and corrected for its size", "program": "VASP 6.6.1, with our DFT code for the band gap and the permittivities, and pydefect 0.10.1 for the correction", "known_error": "This sort of defect wasn't checked systematically, but donors' levels deeper than 0.1 eV were 0.3 eV from measured ones on average, and anion vacancies' 0.5 eV."}, "notes": ["Charges from +2 to −4 were calculated, in a supercell of 48 atoms whose images lie 11.0 Å apart. There, at one mean-value k-point, away from Γ, VASP relaxed 46 defect structures with PBEsol, and then, with r²SCAN, the best at each charge that the defect held. A relaxation stops, often at its first step in the second functional, once it is predicted to gain under 4 meV more in the first or 8 meV in the second, and that gain is counted. One that runs out of steps may have up to 50 meV left. The size correction (after Kumagai and Oba) uses a static permittivity of 11.1 to 11.2 by axis.", "VASP then ran HSE06 on six of the defect's structures and on the perfect cell, with the atoms held. Those are the states that were stable in r²SCAN or might become so, and the hybrid hasn't tested any other charge. The valence-band top is the perfect cell's highest level, moved by r²SCAN's step from its k-point to the true top, and the gap of 1.3 eV is HSE06's by our DFT code.", "The remaining notes are on the crystal's structure and ground state.", "r²SCAN puts Cu's and Ag's filled d levels too high, so such a compound's gap is typically 0.6 to 1.1 eV too narrow, and can close."], "caution": "Some of these results are doubtful; see the notes after them.", "values": {"host_band_gap_eV": 1.26, "stable_charges": [2, 1, 0, -2], "further_charges_may_be_stable": true, "transition_levels": [{"charges": "+2/+1", "above_valence_band_eV": 0.5, "below_conduction_band_eV": 0.76}, {"charges": "+1/0", "above_valence_band_eV": 0.56, "below_conduction_band_eV": 0.7}, {"charges": "0/-2", "above_valence_band_eV": null, "below_conduction_band_eV": null}]}, "structure": {"cell": {"a": 6.005, "c": 11.012}, "sites": [["Ag", "2a", 0, 0, 0], ["Ag", "2c", 0, 0.5, 0.25], ["Zn", "2b", 0, 0, 0.5], ["Ge", "2d", 0, 0.5, 0.75], ["Se", "8g", 0.2171, 0.2576, 0.6261]], "relaxed_in": "r²SCAN", "starting_structure": "a guess, made by putting other elements into another crystal's structure, and relaxing or resizing it with learned potentials"}, "ground_state": {"method": "r²SCAN", "program": "our DFT code", "energy_above_hull_meV_per_atom": 0, "magnetic_order": "none"}, "notes_on_the_results": {"notes": ["A hybrid can put a charge's structures and spins in another order than r²SCAN does, and tends to favour bonds between anions. So any other one that r²SCAN had relaxed was to be repeated too, if by r²SCAN's differences of energy it would come within 0.2 eV of being stable in HSE06, within 0.5 eV at a charge that HSE06 hadn't yet run, or within 0.8 eV where it has more such bonds than r²SCAN's choice. That added three runs, at a charge of +1, 0 and −2. For the charge of −2, a state with one more such bond and no unpaired electron lies 0.40 eV below the first one that HSE06 ran, and takes its place. r²SCAN had put it about as low as its own choice.", "As the Fermi level rises through the gap, the defect's charge goes from +2 to +1, then 0, then −2. (+2/+1) lies 0.50 eV above the valence-band top and 0.76 eV below the conduction-band bottom. (+1/0) lies 0.56 eV above the valence-band top and 0.70 eV below the conduction-band bottom.", "At a charge of −2, its 4 nearest Se (at first 2.38 Å away) move by 0.1 to 0.5 Å inwards, and two Se have formed a bond of 2.45 Å. At a charge of 0, one Se atom nearby moves 1.9 Å towards the site, and then has 2 Se at 2.41 Å and 1 Ag at 2.75 Å. At a charge of +1, with one unpaired electron and 79% of the atoms' spin on four Se, one Se atom nearby moves 2.6 Å, into the empty site, and then has 3 Se at 2.47 to 2.56 Å. At a charge of +2, one Se atom nearby moves 2.4 Å, into the empty site, and then has 3 Se at 2.41 to 2.44 Å.", "At a charge of −2 at least one starting structure didn't settle, or rearranged the whole cell, and is left out. At a charge of −2 or above, the vacancy's holes can bond the anions around it in many ways. So further starting structures brought those anions together, or moved one towards the empty site. The most promising new structures, if any, were also relaxed in r²SCAN, and count where it finds them clearly lower. A still lower one isn't ruled out. That near the conduction-band bottom, and at so high a charge, (0/−2) may not lie in the gap at all, given the error of the correction for the cell's size.", "At a charge of +1 and +2 it has in effect become Se on Ge's site beside a vacancy of Se. No barrier to that change was calculated, so a plain vacancy may persist, with other levels. Only the nearest neighbours are listed, so longer bonds may be left out.", "The study in r²SCAN has these doubts, which the hybrid hasn't tested. With the Fermi level at the conduction-band bottom, Zn on Ge's site and a distant vacancy of Zn together cost 2.3 eV less, so there this vacancy may turn into such a pair.", "The charge +1 is stable by only 0.03 eV, which is within this method's error, so it may not be stable at all.", "Separate calculations, on this crystal or similar ones, suggest that, at a charge of −2, −3 or −4, the vacancy may have a lower structure than this search found, in which an atom of another element has left its own site for the empty one. So the values that this is estimated to change most aren't given, and others may be off by some tenths of an eV. The other values and notes are for the structures that were found, which may persist behind a barrier that wasn't calculated."]}, "run_times": {"this_property": ["Our DFT code, r²SCAN single point (8 atoms, 4×4×4 k-mesh): 9 s on 4 vCPUs (AMD EPYC).", "Our DFT code, HSE06 single point with band energies (8 atoms, 75 k-points, bands at 2 k-points): 84 s on 16 vCPUs (AMD EPYC).", "Our DFT code, r²SCAN single point with band energies (8 atoms, 5×5×5 k-mesh, bands at 4 k-points): 14 s on 4 vCPUs (AMD EPYC).", "Our DFT code, r²SCAN DFPT Γ-point phonons, permittivity and Born charges with their ground state (8 atoms, 200 k-points, further k-points of its own for the field's response): 1.9 min on 16 vCPUs (AMD EPYC).", "pydefect, finite-size charge corrections, 51 runs: 2 to 3 s each on 4 vCPUs, summing to 1.9 min.", "Its runs, timed or not, include those on the perfect crystal, and the semilocal search for the defect's structures."]}}